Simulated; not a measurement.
{"formula": "Ge3As2Se6", "space_group": "R-3m", "property": "spin–orbit splittings at the band edges", "method": {"name": "r²SCAN with spin–orbit coupling", "program": "dft", "known_error": "In our tests on 11 semiconductors with no atom heavier than tellurium, r²SCAN's split-off energies were typically 5% under the measured ones (in Carrier and Wei, arXiv:cond-mat/0403409), while its gaps are usually too narrow, and its spin splittings have had only one test against measurement (Sakano et al., arXiv:1205.3005)."}, "notes": ["The bands, and so the gap, were made self-consistent with spin–orbit coupling, with no atom moved.", "The crystal has an inversion, which with time reversal keeps every level twofold, so no band's spins are split.", "Coordinates of k are in the reciprocal axes of the conventional cell."], "caution": "The crystal's structure or ground state is in some doubt; see the notes after the results.", "values": {"r²SCAN_gap_without_the_coupling_eV": 0.39, "r²SCAN_gap_with_the_coupling_eV": 0.37, "valence_top_at": "near k = (0.05, 0, 0.61)", "conduction_bottom_at": "near k = (0.05, 0.05, 1.5)", "valence_spin_splitting_meV": 0, "valence_spin_splitting_coefficient_α_eV_Å": 0, "conduction_spin_splitting_meV": 0, "conduction_spin_splitting_coefficient_α_eV_Å": 0}, "structure": {"cell": {"a": 3.868, "c": 57.085}, "sites": [["Ge", "3a", 0, 0, 0], ["Ge", "6c", 0, 0, 0.2751], ["As", "6c", 0, 0, 0.4504], ["Se", "6c", 0, 0, 0.0863], ["Se", "6c", 0, 0, 0.1919], ["Se", "6c", 0, 0, 0.3621]], "relaxed_in": "r²SCAN+rVV10", "starting_structure": "a calculated one from the Alexandria database"}, "ground_state": {"method": "r²SCAN+rVV10", "program": "dft", "energy_above_hull_meV_per_atom": 112, "magnetic_order": "none"}, "notes_on_the_results": {"notes": ["Without the coupling, neither edge is a threefold level that lies clear of the other bands, so no split-off energy is given.", "The remaining notes are on the crystal's structure and ground state.", "In r²SCAN+rVV10, a gap as narrow as this crystal's is often half the real one, or less."]}, "run_times": {"this_property": ["r²SCAN single point, 2 runs (11 atoms): 5 s (49 k-points) and 13 s (196 k-points) on 4 vCPUs (AMD EPYC).", "r²SCAN single point with band energies, 3 runs (11 atoms, 121 k-points): from 9 s (bands at 42 k-points) to 19 s (bands at 65 k-points) on 4 vCPUs (AMD EPYC), summing to 38 s.", "r²SCAN single point with band energies (11 atoms, 121 k-points, bands at 69 k-points): 5 s on 16 vCPUs (AMD EPYC).", "r²SCAN+SOC single point with band energies (11 atoms, 64 k-points, with a search for the band edges over many further k-points): 22 s on 16 vCPUs (AMD EPYC).", "Together these used 11 vCPU-minutes."]}}